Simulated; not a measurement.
{"formula": "K3Ag2NiF9", "space_group": "P-3m1", "property": "band gap", "method": {"name": "HSE06, without phonons or spin–orbit coupling", "program": "The DFT code, with its own PAW data", "known_error": "In our tests on 44 magnetic insulators of 3d metals, HSE06 missed the measured gap, mostly an edge of absorption, by 0.7 eV on average, and was usually too wide."}, "notes": ["HSE06 can hold up moments and open a false gap in a compound that is really a metal, as many with one d electron or a mixed valence are.", "The remaining notes are on the crystal's structure and ground state.", "r²SCAN+U can choose the wrong magnetic order, or give one to a crystal that really has none."], "caution": "The crystal's structure or ground state is in some doubt; see the notes after the results.", "structure": {"cell": {"a": 5.958, "c": 7.316}, "sites": [["K", "1a", 0, 0, 0], ["K", "2d", "1/3", "2/3", 0.3347], ["Ag", "2d", "1/3", "2/3", 0.822], ["Ni", "1b", 0, 0, 0.5], ["F", "3e", 0.5, 0, 0], ["F", "6i", 0.1564, 0.8436, 0.6543]], "relaxed_in": "r²SCAN+U (U = 2.4 eV on Ni)", "starting_structure": "a calculated one from the Alexandria database"}, "values": {"band_gap_eV": 0.31, "gap_type": null, "least_direct_gap_eV": null, "sizes_of_the_largest_moments_within_atomic_spheres_μB": {"Ni": 1.71, "Ag": 0.61, "F": 0.15}}, "ground_state": {"method": "r²SCAN+U", "program": "dft", "energy_above_hull_meV_per_atom": 15, "band_gap_eV": 0.0, "magnetic_order": "ferrimagnetic"}, "notes_on_the_results": {"notes": ["The band edges were sought over the whole zone, but the least direct gap wasn't.", "HSE06's state is the lowest that the DFT code found in a search among other orbitals, spin states and valences, in the ground state's cell and magnetic order.", "It lies 2.7 meV per atom below the state that HSE06 reaches without a search, which has no gap.", "Its electrons have less symmetry than the structure, which wasn't relaxed in that state.", "A distortion would probably widen the gap.", "The search can miss a lower state, and doesn't try orders of the charges or orbitals that need a larger cell.", "The gap is from a k-mesh of 100 points, and is 2% narrower on one of 294.", "The remaining notes are on the crystal's structure and ground state.", "The ground state's Fermi level lies about 1.1 eV below a gap of about 2.9 eV, with 2 holes between them for every 15 atoms.", "The crystal comes out as a metal with its U, which suits insulators: a U favours moments, and an order of charges or orbitals that would open a gap can be missed."]}, "run_times": {"this_property": ["HSE06 single point (15 atoms, 100 k-points, spin-polarised): 72 s on 16 vCPUs (Intel Xeon).", "HSE06 search for a lower state of the electrons (15 atoms, 100 k-points, spin-polarised): 10 min on 16 vCPUs (Intel Xeon).", "HSE06 single point with a search for the band edges (15 atoms, 100 k-points, spin-polarised): 2.3 min on 16 vCPUs (Intel Xeon).", "HSE06 single point with a search for the band edges, on a denser k-mesh (15 atoms, 294 k-points, spin-polarised): 6.9 min on 16 vCPUs (Intel Xeon).", "Together these used 5.5 vCPU-hours."]}}